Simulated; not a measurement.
{"formula": "SrCoNiGe2", "space_group": "I-4m2", "property": "orbital make-up of the electronic states", "method": {"name": "r²SCAN, with Löwdin's projections of the states", "program": "our DFT code", "known_error": "In our tests on 61 crystals, our DFT code and VASP agreed within 0.05 eV on a centre and 1 point on a share nine times in ten, but another choice of orbitals often changes a share by 10 to 60% of itself, and typically moves a centre by 0.1 eV, or by 0.3 for an early metal's d and 0.7 for a metal's p."}, "notes": ["Our DFT code projects the states on free atoms' orbitals, made orthogonal by Löwdin's method, and our own script averages over energy, so counts and shares are approximate.", "A shell's centre is the mean energy of the middle 80% of its filled states, over all its element's atoms, and its marks are the means around their 10% and 90% points. Its count includes its share of the bonds, so a formally empty shell has one too.", "Energies are from the Fermi level, and states are counted down to −12 eV, or −17 for Ge 4s and Ge 4p. A shell may have gaps between its marks, so its centre is a mean and needn't be a level. Weight in a distant band can pull a mark far out, and the centre too.", "Densities of states are of both spins, and are converged to about 5%, except beside narrow peaks and in dips. Those at the Fermi level are averaged over about 0.1 eV, so beside a steep edge they take in its tail.", "The rest of the states lies in shells that aren't named, such as most elements' outer s, or in no orbital, as between the atoms. Most metals' empty p shells aren't projected on, so their neighbours' counts and shares take in part of that weight.", "The empty d shell of Sr is projected on for the shares, and not for the counts.", "The d shell of Sr is wide enough to take in part of the neighbours' states, so its weight at the Fermi level can be too high.", "The remaining notes are on the crystal's structure and ground state.", "r²SCAN can give a metal moments that are too large, or that the real one lacks, and can choose the wrong order."], "values": {"filled_shells": {"Co 3d": {"electrons_per_atom": 7.9, "centre_eV": -2.17, "lower_mark_eV": -3.8, "upper_mark_eV": -0.8}, "Ni 3d": {"electrons_per_atom": 8.9, "centre_eV": -2.1, "lower_mark_eV": -3.4, "upper_mark_eV": -1.0}, "Ge 4s": {"electrons_per_atom": 1.6, "centre_eV": -8.91, "lower_mark_eV": -10.2, "upper_mark_eV": -4.6}, "Ge 4p": {"electrons_per_atom": 3.3, "centre_eV": -3.05, "lower_mark_eV": -5.0, "upper_mark_eV": -0.8}}, "states_at_the_fermi_level_per_eV_per_atom": 0.4, "mean_states_per_eV_per_atom_in_ranges_from_the_fermi_level": {"−1.5 to 0 eV": 0.85, "−0.3 to 0 eV": 0.42, "0 to 0.3 eV": 0.47, "0 to 1.5 eV": 0.5}, "shares_at_the_fermi_level_percent": {"Ge 4p": 30, "Co 3d": 25, "Ni 3d": 22, "Sr 4d": 13, "Ge 4s": 3, "the rest": 7}, "states_at_the_fermi_level_per_eV_per_atom_of_its_element": {"Sr 4d": 0.27, "Co 3d": 0.51, "Ni 3d": 0.44, "Ge 4s": 0.03, "Ge 4p": 0.3}}, "structure": {"cell": {"a": 4.111, "c": 10.577}, "sites": [["Sr", "2a", 0, 0, 0], ["Co", "2c", 0, 0.5, 0.25], ["Ni", "2d", 0, 0.5, 0.75], ["Ge", "4e", 0, 0, 0.3584]], "relaxed_in": "r²SCAN", "starting_structure": "a calculated one from the Open Quantum Materials Database"}, "ground_state": {"method": "r²SCAN", "program": "our DFT code", "energy_above_hull_meV_per_atom": 0, "magnetic_order": "antiferromagnetic"}, "notes_on_the_results": {"notes": ["Within 1.5 eV of the Fermi level the density of states, per eV and atom and averaged over about 0.1 eV, is highest (1.95) at the lower end of that range. Within 1.5 eV of the Fermi level it is lowest (0.31) at the upper end of that range."]}, "run_times": {"this_property": ["Our DFT code, r²SCAN single point with density of states, 2 runs (10 atoms, 294 k-points, 2,028-point k-mesh for the density of states, spin-polarised): 2.2 min each on 16 vCPUs (AMD EPYC).", "Of these, the runs added for the analysis of the shells (methods run: r²SCAN) used 35 vCPU-minutes.", "Of these, the runs added for the analysis of the Fermi level (methods run: r²SCAN) used 35 vCPU-minutes.", "A calculation may also rest on runs that weren't added for it."]}}